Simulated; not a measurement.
{"formula": "RbSb3Se5", "space_group": "P2_1/c", "property": "refractive index and optical absorption", "method": {"name": "r²SCAN+rVV10 by independent particles, moved to HSE06's gap, without excitons, local fields, phonons or spin–orbit coupling", "program": "dft", "known_error": "In our tests on 54 crystals with direct gaps over 1.2 eV, it missed the refractive index measured below the gap by 3% on average, while Abbe numbers were about a quarter too high, and absorption near the edge was often only half the measured."}, "notes": ["Local fields, which are strong in a molecule or a molecular ion, would lower the index most along its bonds, and can halve the birefringence. If p, d or f levels of Sb form a band edge, spin–orbit coupling mixes them, which can shrink the spread between polarisations.", "The onsets share the error of HSE06's gap. In our tests on 150 semiconductors to which it gave 1 to 4 eV, HSE06 missed the measured gap by 0.3 eV on average, and was up to about 1 eV too narrow in ionic ones.", "Coordinates of k are in the reciprocal axes of the conventional cell.", "The remaining notes are on the crystal's structure and ground state.", "The gap in r²SCAN+rVV10 is typically 20 to 30% too narrow, by our tests."], "caution": "Some of these results are doubtful; see the notes after them.", "structure": {"cell": {"a": 8.76, "b": 12.968, "c": 12.227, "beta": 128.83}, "sites": [["Rb", "4e", 0.1807, 0.2488, 0.2977], ["Sb", "4e", 0.2386, 0.5982, 0.1212], ["Sb", "4e", 0.3135, 0.5394, 0.8201], ["Sb", "4e", 0.3616, 0.558, 0.5402], ["Se", "4e", 0.0962, 0.5145, 0.2821], ["Se", "4e", 0.1323, 0.6397, 0.5861], ["Se", "4e", 0.3217, 0.0898, 0.5992], ["Se", "4e", 0.3201, 0.6903, 0.9607], ["Se", "4e", 0.4039, 0.1286, 0.1456]], "relaxed_in": "r²SCAN+rVV10", "starting_structure": "a measured one from the Crystallography Open Database"}, "values": {"refractive_index_at_long_wavelengths": 3.12, "electronic_permittivity": 9.75, "refractive_index_at_589_nm": 4.12, "refractive_index_at_589_nm_by_polarisation": {"along b": 3.68, "at 61° from c": 4.0, "at 22° from a": 4.61}, "birefringence_at_long_wavelengths": 0.36, "birefringence_at_589_nm": 0.931, "abbe_number": null, "onset_of_direct_absorption_at_1_per_μm_eV": 1.79, "onset_above_band_gap_eV": 0.04, "onset_of_direct_absorption_at_10_per_μm_eV": 2.16, "direct_absorption_at_589_nm_per_μm": 7.2, "efficiency_of_an_ideal_solar_cell_0.5_μm_thick_by_direct_absorption_percent": 26.3}, "ground_state": {"method": "r²SCAN+rVV10", "program": "dft", "energy_above_hull_meV_per_atom": 0, "magnetic_order": "none"}, "notes_on_the_results": {"notes": ["Every transition is moved up by 0.31 eV, which makes the least direct gap 1.78 eV, as in HSE06. The band gap in HSE06 is 1.75 eV, and without phonons nothing is absorbed between the two.", "The transition across r²SCAN+rVV10's least direct gap, at a point near k = (0.44, 0.01, −0.8), is allowed: its Kane energy 2|p|²/m is 1.53 eV, as a mean over polarisations.", "Some polarisation reaches 1 per μm at 1.78 eV, and at 2.00 eV all of them do, a spread of 0.22 eV. The first polarisation lies at 9° from a and the last nearly perpendicular to the ab plane, 89° apart.", "Up to 9 eV, the mean ε₂, smoothed by 0.1 eV, has a peak of 13 at 3.3 eV.", "Light of 589 nm lies above the direct gap, so the index there is the real part of a complex one, which we haven't tested and which can change fast with the wavelength. The mean index rises by 0.1249 from 656 to 486 nm, for an Abbe number of 25.0, which doesn't count, since the crystal absorbs at or near those wavelengths.", "Sunlight (AM1.5G) offers 21.0 mA/cm² above the band gap of 1.75 eV, of which a film 500 nm thick on a mirror, with no reflection at its front, absorbs 19.7. With only the radiative loss of a perfect absorber with that gap, a film's efficiency would be 26.3%.", "Spin–orbit coupling, which is left out, narrows the least direct gap by 0.06 eV, and may move the onsets by as much."]}, "run_times": {"this_property": ["HSE06 single point with band energies (36 atoms, 6 k-points, bands at 8 k-points): 62 s on 32 vCPUs (AMD EPYC).", "r²SCAN+rVV10 single point with independent-particle optics (36 atoms, 20 k-points, 457 bands, k·p interpolation between the k-points): 1.7 min on 16 vCPUs (AMD EPYC).", "r²SCAN+rVV10 single point with independent-particle optics (36 atoms, 20 k-points, 1 k-point for the optics, 57 empty bands): 54 s on 16 vCPUs (AMD EPYC).", "Together these used 75 vCPU-minutes."]}}